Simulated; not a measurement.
{"formula": "PbCuTe2O7", "space_group": "Pbcm", "property": "altermagnetism and spin splitting", "method": {"name": "r²SCAN+U (U = 3 eV on Cu)", "program": "dft", "known_error": "Its classing of a given order agreed with a second analysis for all 137 antiferromagnets in our tests, so it is as sure as the calculated order and structure."}, "notes": ["In the calculated order, spins are opposed in half of the Cu–Cu pairs at 4.96 Å and in all at 5.48 Å. The real crystal's pattern can be another.", "The values leave out spin–orbit coupling.", "The remaining notes are on the crystal's structure and ground state.", "In our tests on ten oxides and oxychlorides of divalent Cu, the gap in r²SCAN with a U missed measured ones by 0.4 eV on average, and was from 1.0 too narrow to 0.4 too wide.", "r²SCAN+U can choose the wrong magnetic order, or give one to a crystal that really has none.", "Where Cu is beyond divalent, the gap and the moments can be false: r²SCAN with a U gave both to LaCuO₃, whose films are paramagnetic metals (Wang et al., arXiv:2504.07369, 2025)."], "values": {"is_altermagnet": false, "largest_spin_moment_within_a_sphere_μB": 0.71, "best_other_order_less_best_altermagnet_meV_per_magnetic_atom": -13}, "structure": {"cell": {"a": 7.21, "b": 15.171, "c": 5.482}, "sites": [["Pb", "4d", 0.2197, 0.0353, 0.25], ["Cu", "4d", 0.2558, 0.6138, 0.25], ["Te", "4d", -0.0012, 0.8282, 0.25], ["Te", "4d", 0.4926, 0.3257, 0.25], ["O", "4c", 0.1097, 0.25, 0], ["O", "4d", 0.2388, 0.3879, 0.25], ["O", "4d", 0.2307, 0.7691, 0.25], ["O", "8e", 0.0711, 0.5891, 0.5028], ["O", "8e", 0.4476, 0.5987, 0.0052]], "relaxed_in": "r²SCAN+U (U = 3 eV on Cu)", "starting_structure": "a measured one from the Crystallography Open Database"}, "ground_state": {"method": "r²SCAN+U", "program": "dft", "energy_above_hull_meV_per_atom": 0, "magnetic_order": "antiferromagnetic"}, "notes_on_the_results": {"notes": ["It isn't an altermagnet, since a translation takes one spin's atoms to the other's, which makes the two spins' bands the same at every k-point. Of the orders that were searched, the best altermagnet lies 13 meV per Cu higher. That compares the best order of each sort on the structure and k-points of the search's rougher runs, and so leaves out what each gains by relaxing."]}}